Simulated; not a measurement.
{"formula": "CaMgPd2In4", "space_group": "Amm2", "property": "electric field gradients and quadrupole couplings", "method": {"name": "r²SCAN", "program": "our DFT code", "known_error": "In our tests on 74 crystals, 83 quadrupole couplings of various elements lay typically 10% from the measured ones, and within 25% four times in five, though small ones can be far off."}, "notes": ["The gradients are for atoms at rest. Vzz is the tensor's principal value of largest size. A coupling is the size of eQVzz/h, for the isotope's tabulated quadrupole moment Q (Stone, IAEA, INDC(NDS)-0833, 2021). A site's number counts its element's sites in the structure's order.", "Spin–orbit coupling is left out, which can move the gradients at and beside In. In our tests it moved some heavy elements' by next to nothing, and Bi's in Bi₂Se₃ by over half."], "caution": "Some of these results are doubtful; see the notes after them.", "values": {"sites": {"Ca": {"Vzz_1e21_V_per_m2": 2.74, "asymmetry": 0.77, "isotope": "43Ca", "quadrupole_coupling_size_MHz": 2.7, "highest_NQR_line_MHz": 0.543}, "Mg": {"Vzz_1e21_V_per_m2": -1.43, "asymmetry": 0.98, "isotope": "25Mg", "quadrupole_coupling_size_MHz": 6.89, "highest_NQR_line_MHz": 1.83}, "Pd1": {"Vzz_1e21_V_per_m2": 7.94, "asymmetry": 0.01, "isotope": "105Pd", "quadrupole_coupling_size_MHz": 127, "highest_NQR_line_MHz": 38.0}, "Pd2": {"Vzz_1e21_V_per_m2": 2.64, "asymmetry": 0.67, "isotope": "105Pd", "quadrupole_coupling_size_MHz": 42.1, "highest_NQR_line_MHz": 11.8}, "In1": {"Vzz_1e21_V_per_m2": -4.22, "asymmetry": 0.87, "Vzz_axis": "at 17° to its shortest bond (to Pd)", "isotope": "115In", "quadrupole_coupling_size_MHz": 78.8, "highest_NQR_line_MHz": 12.3}, "In2": {"Vzz_1e21_V_per_m2": 8.42, "asymmetry": 0.33, "Vzz_axis": "at 82° to its shortest bond (to Pd)", "isotope": "115In", "quadrupole_coupling_size_MHz": 157, "highest_NQR_line_MHz": 26.0}}}, "structure": {"cell": {"a": 7.899, "b": 4.381, "c": 10.043}, "sites": [["Ca", "2a", 0, 0, 0], ["Mg", "2b", 0.5, 0, 0.1331], ["Pd", "2a", 0, 0, 0.2852], ["Pd", "2b", 0.5, 0, 0.8522], ["In", "4c", 0.2035, 0, 0.7082], ["In", "4c", 0.3071, 0, 0.4218]], "relaxed_in": "r²SCAN", "starting_structure": "a calculated one from the Open Quantum Materials Database"}, "ground_state": {"method": "r²SCAN", "program": "our DFT code", "energy_above_hull_meV_per_atom": 36, "magnetic_order": "none"}, "notes_on_the_results": {"notes": ["By Löwdin's projections, In1's p orbital along the axis of Vzz holds 0.82 electrons, and the two across it 0.76 each on average; In2's p orbital along the axis of Vzz holds 0.74 electrons, and the two across it 0.82 each on average. These counts move charge from anions to cations, so they compare only between sites with like neighbours, and to about 0.03 electron. In our tests an imbalance of under 0.2 electron followed the gradient poorly.", "The gradient at Pd1 and Pd2 is what is left of large parts that cancel. In our repeats of gradients over 0.3 × 10²¹ V/m² that passed our other checks, our DFT code's and VASP's sizes differed by over a quarter at 3 of 36 sites of Pd and 12 of 55 of Pt.", "At Ca, Mg, Pd1 and Pd2, a coarser mesh of k-points may change the gradient by up to a quarter, or by 0.04 × 10²¹ V/m² where it is small.", "Where the asymmetry is near 1, Vzz's sign and axis say little."]}, "run_times": {"this_property": ["Our DFT code, r²SCAN single point with electric field gradients, 2 runs (8 atoms): 21 s (1,080 k-points) and 31 s (2,240 k-points) on 16 vCPUs (AMD EPYC).", "Our DFT code, r²SCAN single point (8 atoms, 540 k-points): 47 s on 4 vCPUs (AMD EPYC).", "Together these used 17 vCPU-minutes."]}}